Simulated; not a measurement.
{"formula": "Cu4FeGe2S7", "space_group": "C2", "property": "core-level shift in X-ray photoemission", "of": {"line": "Fe 2p", "reference": "LaFePO, in space group 129"}, "method": {"name": "r²SCAN without spin–orbit coupling, with a core electron lifted to the lowest empty level on one atom in a supercell of 56 atoms, and the valence electrons relaxed (ΔSCF). Our own script subtracts the reference crystal's result", "program": "VASP 6.6.1, with our DFT code and pydefect 0.10.1 for a charged supercell's images", "known_error": "Our only tests on magnets were ten lines of Fe, Co, Ni, NiO, Co₃Sn₂S₂, CuBi₂O₄ and VN (to which r²SCAN gives moments), of which divalent Cu's lay 1.9 eV below the measured one with the electron lifted as here, and the others from 0.7 below to 0.4 above, while in ionic oxides without moments most lines were about 1 eV too high."}, "notes": ["Counted from the valence band's top, as the known error's measurements of such crystals are too, a shift tells as much of that top as of the atom's charge. Counted from the Fermi level, as most spectra are, the line would lie higher by up to that top's real distance from the conduction band. The top is r²SCAN's, whose error differs between kinds of state, so a small shift between two crystals with unlike tops may be the functional's.", "A positive shift is a higher binding energy than the reference's. The initial-state part is from the level's depth in the ground state, and the screening part is positive where the hole is screened less well than in the reference. Satellites, vibrations and surfaces are left out.", "The reference was calculated at its structure as relaxed in r²SCAN.", "The remaining notes are on the crystal's structure and ground state.", "r²SCAN can choose the wrong magnetic order, or give one to a crystal that really has none."], "caution": "Some of these results are doubtful; see the notes after them.", "values": {"binding_energy_from_the_valence_band_top_eV": 707.22, "binding_energy_shift_eV": 0.42, "initial_state_part_eV": 0.38, "screening_part_eV": 0.05, "counted_from": "the valence band's top", "reference_counted_from": "the Fermi level"}, "structure": {"cell": {"a": 11.708, "b": 5.315, "c": 8.343, "beta": 98.55}, "sites": [["Cu", "4c", 0.1422, 0, 0.4335], ["Cu", "4c", 0.2118, 0.5029, 0.1429], ["Fe", "2a", 0, 0.0105, 0], ["Ge", "4c", 0.0754, 0.5195, 0.7167], ["S", "2b", 0, 0.2617, 0.5], ["S", "4c", 0.0705, 0.7556, 0.2168], ["S", "4c", 0.1445, 0.2593, 0.9229], ["S", "4c", 0.2171, 0.7508, 0.6444]], "relaxed_in": "r²SCAN", "starting_structure": "a calculated one from the Open Quantum Materials Database"}, "ground_state": {"method": "r²SCAN", "program": "our DFT code", "energy_above_hull_meV_per_atom": 0, "magnetic_order": "antiferromagnetic"}, "notes_on_the_results": {"notes": ["The spins were started in the crystal's antiferromagnetic order. The reference, LaFePO, is calculated with no moments allowed, so any shift includes what the moments themselves do. The calculated moment on Fe, if it is real, would split the line into a multiplet. That is left out, since the level is averaged over both spins, so a spectrum's tallest peak may lie elsewhere. The hole changes its atom's valence moment from 3.2 to 2.2 μB. A real line then has satellites, and this is the energy of its best screened part.", "In r²SCAN, whose gaps are usually too narrow, the hole pulls an empty level down to the valence band, and electrons fall into it. That makes the energy less sure than usual. With the core electron taken out, the supercell's charge then spreads through that band, and a point charge's correction for its periodic images doesn't apply. So the energy is a neutral supercell's, in which the core electron stays, and which has no such correction. That stands for photoemission with the lowered level filled, since taking an electron from the valence band's top, far from the hole, costs nothing on this scale. If a real hole pulls such a level down too, its line has satellites, and this is the energy of its best screened part.", "The level's depth is from the crystal's own cell, and the screening part from two runs of the supercell with the same settings, with the hole and without. There the hole's atom is a species of its own, and the others may have softer PAW files. The neutral supercell was run beside a charged one, and is taken since its energy is lower than that one's with the correction. Its valence band's top is placed by a further run of the crystal's own cell, with the other atoms' PAW files.", "The remaining notes are on the crystal's structure and ground state.", "Without a U, the gap in r²SCAN of a compound with moments on an open d shell can be several times too narrow."]}, "run_times": {"this_property": ["Our DFT code, PBEsol+U DFPT permittivity and Born charges with their ground state (28 atoms, 72 k-points, 240-point k-mesh for the density and further k-points of its own for the field's response, spin-polarised): 10 min on 32 vCPUs (Intel Xeon).", "pydefect, image-charge correction: 2 s on 4 vCPUs (Intel Xeon).", "Its runs, timed or not, include those on its reference."]}}